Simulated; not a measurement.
{"formula": "CsPHSe3", "space_group": "C2/m", "property": "refractive index and optical absorption", "method": {"name": "r²SCAN+rVV10 by independent particles, moved to HSE06's gap, without excitons, local fields, phonons or spin–orbit coupling", "program": "dft", "known_error": "In our tests on 54 crystals with direct gaps over 1.2 eV, it missed the refractive index measured below the gap by 3% on average, while Abbe numbers were about a quarter too high, and absorption near the edge was often only half the measured."}, "notes": ["Local fields, which are strong in a molecule or a molecular ion, would lower the index most along its bonds, and can halve the birefringence.", "The onsets share the error of HSE06's gap. In our tests on 150 semiconductors to which it gave 1 to 4 eV, HSE06 missed the measured gap by 0.3 eV on average, and was up to about 1 eV too narrow in ionic ones.", "The remaining notes are on the crystal's structure and ground state.", "The gap in r²SCAN+rVV10 is typically 20 to 30% too narrow, by our tests."], "structure": {"cell": {"a": 13.003, "b": 7.499, "c": 6.767, "beta": 98.21}, "sites": [["Cs", "4i", 0.1867, 0, 0.7156], ["P", "4i", 0.4811, 0, 0.331], ["H", "4g", 0, 0.2643, 0], ["Se", "4i", 0.3162, 0, 0.2463], ["Se", "8j", 0.0613, 0.2558, 0.2502]], "relaxed_in": "r²SCAN+rVV10", "starting_structure": "a calculated one from the Alexandria database"}, "values": {"refractive_index_at_long_wavelengths": 2.31, "electronic_permittivity": 5.32, "refractive_index_at_589_nm": 2.47, "refractive_index_at_589_nm_by_polarisation": {"at 38° from a": 2.41, "along b": 2.42, "at 46° from c": 2.58}, "birefringence_at_long_wavelengths": 0.164, "birefringence_at_589_nm": 0.171, "abbe_number": null, "onset_of_direct_absorption_at_1_per_μm_eV": 2.67, "onset_above_band_gap_eV": 0.56, "onset_of_direct_absorption_at_10_per_μm_eV": 3.34, "direct_absorption_at_589_nm_per_μm": 0, "efficiency_of_an_ideal_solar_cell_0.5_μm_thick_by_direct_absorption_percent": 8.2}, "ground_state": {"method": "r²SCAN+rVV10", "program": "dft", "energy_above_hull_meV_per_atom": 0, "magnetic_order": "none"}, "notes_on_the_results": {"notes": ["Every transition is moved up by 0.60 eV, which makes the least direct gap 2.11 eV, as in HSE06. That is also its band gap.", "The transition across r²SCAN+rVV10's least direct gap, at Γ, is forbidden or nearly so: its Kane energy 2|p|²/m is under 0.01 eV. The first transition at that point whose mean Kane energy is 1 eV or more lies 0.89 eV higher.", "Direct absorption that is under 1 per μm, but can still matter in a thick piece, begins at the least direct gap of 2.11 eV.", "Some polarisation reaches 1 per μm at 2.56 eV, and at 2.97 eV all of them do, a spread of 0.41 eV. The first polarisation lies at 3° from a and the last at 34° from c, 61° apart.", "Up to 9 eV, the mean ε₂, smoothed by 0.1 eV, has peaks of 6.0 at 4.8 eV, 7.0 at 6.3 eV and 6.9 at 8.2 eV.", "The mean index rises by 0.1758 from 656 to 486 nm, for an Abbe number of 8.4, which doesn't count, since the crystal absorbs at or near those wavelengths.", "Sunlight (AM1.5G) offers 12.3 mA/cm² above the band gap of 2.11 eV, of which a film 500 nm thick on a mirror, with no reflection at its front, absorbs 5.0. With only the radiative loss of a perfect absorber with that gap, a film's efficiency would be 8.2%."]}, "run_times": {"this_property": ["HSE06 single point with band energies (12 atoms, 30 k-points, bands at 6 k-points): 15 s on 16 vCPUs (Intel Xeon).", "r²SCAN+rVV10 single point with independent-particle optics (12 atoms, 50 k-points, 122 bands, k·p interpolation between the k-points): 90 s on 4 vCPUs (Intel Xeon).", "r²SCAN+rVV10 single point with independent-particle optics (12 atoms, 50 k-points, 1 k-point for the optics, 22 empty bands): 38 s on 4 vCPUs (Intel Xeon).", "Together these used 13 vCPU-minutes."]}}